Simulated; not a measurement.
{"formula": "Cu2HgSiTe4", "space_group": "I-42m", "property": "surface energy and band edges", "of": {"face": "(1 0 1)", "termination": "half a plane of Hg, with Te at 0.73 Å beneath it as cut"}, "method": {"name": "r²SCAN+rVV10 on a slab, with HSE06 for the band edges that are marked so", "program": "dft", "known_error": "In our tests on ten faces, ionisation energies were on average 0.4 eV off in HSE06 and 0.8 in r²SCAN, and up to 1.1 and 1.7 too low (MgO), and seven faces' affinities 0.3 and 0.4 eV off on average, and up to 0.9 and 1.2; the surface energy is untested."}, "notes": ["The cut leaves half of one plane on each side, and a face that ends in a whole plane can have very different values.", "The cut breaks 4.9 Cu–Te (2.56 Å) and 4.9 Hg–Te (2.83 Å) bonds per nm², for the two new faces together.", "The slab is bare and stoichiometric. A learned potential (PET-OMat) chose its cut and starting positions, from which r²SCAN+rVV10 relaxed it, with its middle held. A reconstruction may have been missed.", "The remaining notes are on the crystal's structure and ground state.", "The ground state's two gaps alone don't show whether spin–orbit coupling has inverted the bands.", "r²SCAN+rVV10 puts Cu's and Ag's filled d levels too high, so such a compound's gap is typically 0.6 to 1.1 eV too narrow, and can close.", "With spin–orbit coupling a gap in r²SCAN+rVV10 is usually too narrow, unless the bands are inverted, so it needn't be nearer the real one than the gap without."], "caution": "Some of these results are doubtful; see the notes after them.", "structure": {"cell": {"a": 6.117, "c": 11.78}, "sites": [["Cu", "4d", 0, 0.5, 0.25], ["Hg", "2a", 0, 0, 0], ["Si", "2b", 0, 0, 0.5], ["Te", "8i", 0.2295, 0.2295, 0.3646]], "relaxed_in": "r²SCAN+rVV10", "starting_structure": "a calculated one from the Materials Project", "slab": {"atoms": 64, "thickness_A": 21.7, "surface_cell": {"a": 6.12, "b": 13.27, "gamma": 90.0}}}, "values": {"surface_energy_J_per_m2": 0.51, "ionisation_energy_eV": 4.56, "electron_affinity_eV": 4.26, "ionisation_energy_hse06_eV": 4.91, "electron_affinity_hse06_eV": 4.07, "gap_at_face_eV": 0.3, "tensile_surface_stress_averaged_over_directions_N_per_m": -0.1, "outer_atoms_move_out_from_slab_middle_A": {"Hg": -1.16}}, "ground_state": {"method": "r²SCAN+rVV10", "program": "dft", "energy_above_hull_meV_per_atom": 0, "magnetic_order": "none"}, "notes_on_the_results": {"notes": ["Relaxing moves Hg atoms by up to 1.2 Å, so the values are of a face that has rearranged, and may no longer end as it was cut.", "The values leave out spin–orbit coupling, which takes the crystal's gap from 0.30 to 0.14 eV, and can move both band edges. If it inverts the bands, the real face may have states that cross the gap.", "Another cut of this face gives 0.49 J/m², as the mean of its two sides.", "Another cut of this face, which the learned potential puts about as low or lower, wasn't calculated to the end or failed a check."]}, "run_times": {"this_property": ["The learned potential PET-OMat, first guess at the structure, which DFT may not use (8 atoms): 10 s on 4 vCPUs (Intel Xeon).", "The learned potential PET-OMat, screening and relaxations of candidate slabs, 3 runs (at most 128 atoms): from 42 s (1 face) to 3.0 min (12 faces) on 16 vCPUs (Intel Xeon), summing to 4.6 min.", "r²SCAN+rVV10 relaxation in a fixed cell, 11 runs (cell with vacuum): from 1.9 min (24 atoms, 16 k-points, 5 steps) to 24 min (64 atoms, 8 k-points, 5 steps) on 16 vCPUs, summing to 93 min.", "r²SCAN+rVV10 single point, 22 runs: from 25 s (16 atoms, 84 k-points) to 8.9 min (64 atoms, 12 k-points, cell with vacuum) on 16 vCPUs, summing to 67 min.", "r²SCAN+rVV10 single point, 6 runs: from 14 s (8 atoms, 128 k-points) to 2.4 min (24 atoms, 9 k-points, cell with vacuum) on 4 vCPUs (AMD EPYC), summing to 5.5 min.", "r²SCAN+rVV10 single point (64 atoms, 40 k-points, cell with vacuum): 13 min on 32 vCPUs (AMD EPYC).", "r²SCAN+rVV10 single point with band energies, 4 runs (cell with vacuum): from 2.3 min (32 atoms, 25 k-points, bands at 16 k-points) to 30 min (64 atoms, 12 k-points, bands at 17 k-points) on 16 vCPUs, summing to 52 min.", "r²SCAN+rVV10 single point with band energies, 2 runs (8 atoms, bands at 1 k-point): 10 s (75 k-points) and 12 s (5×5×5 k-mesh) on 4 vCPUs (AMD EPYC).", "HSE06 single point with band energies, 2 runs (8 atoms, 75 k-points): 67 s (bands at 3 k-points) and 76 s (bands at 1 k-point) on 16 vCPUs.", "HSE06 single point, 4 runs: from 36 s (8 atoms, 75 k-points) to 17 min (24 atoms, 9 k-points, cell with vacuum) on 16 vCPUs (AMD EPYC), summing to 31 min.", "HSE06 single point, 2 runs (48 atoms, 6 k-points, cell with vacuum): 38 min to 3.4 h each on 32 vCPUs (AMD EPYC).", "Together these used 203 vCPU-hours.", "These runs were for 6 cuts of its faces together."]}}